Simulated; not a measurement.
{"material": "amorphous Al₀.₅Zr₀.₅O₁.₂₇N₀.₃₂ on monolayer MoTe₂", "family": "amorphous insulators on monolayer channels", "design": {"channel": "MoTe2", "host": "Al", "guest": "Zr", "share": 0.5, "nitrogen": 0.2}, "what": "one cell of amorphous Al₀.₅Zr₀.₅O₁.₂₇N₀.₃₂", "formula": "Al22Zr22N14O56", "method": "Quenched from the melt with the learned potential PET-MAD, which also gave the vibrations, and relaxed with its cell in r²SCAN (our DFT code). The gap with vibrations is from one snapshot, so its difference from the gap at rest is noisy. A gap is at Γ. It passes over one filled level for every 20 anions, and up to as many empty ones that are spread over fewer than ten atoms. The optical permittivity is from r²SCAN in VASP.", "check_against_measurements": {"summary": "This method failed its check, against 20 barriers for holes by photoemission on MoS₂ and WS₂ of one or more layers. A change of insulator was 1.31 eV off (root mean square), where 0.5 was allowed and predicting no change gives 1.28. The values were 1.0 eV off, and the worst, one each of TiO₂ and ZnO, 2.5 eV. Three changes of channel on silica were 0.95 eV off, against 0.57. Six conduction edges by internal photoemission were from 0.4 eV too low to 1.4 eV too high. These figures are from before hydrogen was tethered to the anions in the melt. The channel's gap, which the barrier for electrons subtracts, is unchecked, as are the density, the permittivity and the bonds.", "properties": {}}, "caveats": ["By our own rule, a cell is partly crystallised if its cations' strongest Bragg peak is over half a perfect crystal's. Glassy ones have 0.15 to 0.4 of it, and some lie between.", "The hybrid's gaps of these glasses can miss those of real films by about 2 eV either way. Silica's is 9.9 eV against a measured 8.9 (Afanas'ev and Stesmans, 2000)."], "quench_ps": 14.1, "partly_crystallised": false, "density_g_cm3": 4.306, "optical_permittivity_zz": 4.137, "gap_ev": {"r2scan": 3.476, "hse06": 4.402, "dielectric_dependent_pbe0": 5.089, "dielectric_dependent_pbe0_with_vibrations": 4.872}, "cations": {"Al": {"anions_around": 4.409, "median_bond_angstrom": 1.824}, "Zr": {"anions_around": 6.091, "median_bond_angstrom": 2.136}}, "largest_force_left_ev_angstrom": 0.051, "structure_from_learned_potential": {"lattice_angstrom": [[11.262, 0.0, 0.0], [0.0, 11.262, 0.0], [0.0, 0.0, 11.262]], "sites_fractional": [["Al", 0.5668, 0.8826, 0.0219], ["O", 0.9475, 0.7759, 0.895], ["O", 0.8926, 0.3564, 0.8791], ["O", 0.5523, 0.6342, 0.6274], ["O", 0.9225, 0.5731, 0.7396], ["O", 0.6604, 0.0086, 0.0603], ["Al", 0.8622, 0.4274, 0.7438], ["Al", 0.6375, 0.1725, 0.0112], ["O", 0.8085, 0.1731, 0.3341], ["Zr", 0.9962, 0.1681, 0.3374], ["N", 0.0094, 0.1234, 0.9088], ["O", 0.72, 0.3544, 0.4531], ["Zr", 0.1845, 0.7646, 0.4891], ["Zr", 0.9445, 0.8445, 0.2546], ["O", 0.4206, 0.9637, 0.9975], ["O", 0.3387, 0.1977, 0.5688], ["O", 0.9457, 0.0963, 0.5106], ["Zr", 0.2942, 0.0303, 0.6517], ["O", 0.8342, 0.9865, 0.7644], ["O", 0.1057, 0.0764, 0.6819], ["Zr", 0.321, 0.7903, 0.8862], ["Al", 0.2892, 0.4738, 0.1784], ["N", 0.6838, 0.2153, 0.6691], ["O", 0.3227, 0.6667, 0.5194], ["Al", 0.5558, 0.4985, 0.2518], ["Al", 0.9402, 0.1187, 0.0544], ["O", 0.1344, 0.5596, 0.2283], ["N", 0.0543, 0.8051, 0.6494], ["O", 0.0409, 0.1818, 0.1614], ["O", 0.3096, 0.2392, 0.1122], ["O", 0.5649, 0.0159, 0.3544], ["O", 0.0091, 0.5665, 0.9818], ["O", 0.7507, 0.713, 0.8193], ["O", 0.0787, 0.5967, 0.5143], ["Zr", 0.8117, 0.2196, 0.5354], ["Zr", 0.2889, 0.304, 0.9255], ["O", 0.1588, 0.8939, 0.8657], ["O", 0.2555, 0.3889, 0.3066], ["O", 0.2721, 0.7949, 0.0693], ["Al", 0.2008, 0.1444, 0.1778], ["Al", 0.4566, 0.6961, 0.1051], ["O", 0.7808, 0.5609, 0.9962], ["Zr", 0.83, 0.4596, 0.3296], ["O", 0.5641, 0.1838, 0.1559], ["N", 0.4879, 0.7323, 0.9452], ["N", 0.1758, 0.1753, 0.3604], ["Zr", 0.5849, 0.3151, 0.7877], ["Al", 0.3478, 0.348, 0.6422], ["O", 0.2445, 0.7913, 0.317], ["O", 0.8401, 0.8441, 0.5456], ["Al", 0.4192, 0.048, 0.8667], ["Al", 0.143, 0.5187, 0.9144], ["Zr", 0.8084, 0.3734, 0.0372], ["Zr", 0.6493, 0.0371, 0.7242], ["O", 0.6362, 0.9104, 0.87], ["Al", 0.4721, 0.6609, 0.4923], ["N", 0.3108, 0.0202, 0.247], ["O", 0.5325, 0.7908, 0.4302], ["Zr", 0.9597, 0.9652, 0.6366], ["Al", 0.2897, 0.274, 0.4232], ["Al", 0.8771, 0.6299, 0.8865], ["O", 0.4463, 0.4135, 0.1833], ["Al", 0.2048, 0.7071, 0.1904], ["O", 0.7084, 0.4509, 0.7246], ["O", 0.9256, 0.4384, 0.1728], ["O", 0.7753, 0.9112, 0.3039], ["O", 0.004, 0.7675, 0.4041], ["N", 0.3837, 0.9099, 0.7662], ["O", 0.8052, 0.5706, 0.4798], ["N", 0.5082, 0.36, 0.599], ["N", 0.149, 0.3717, 0.8361], ["O", 0.8523, 0.6465, 0.2198], ["N", 0.2319, 0.3892, 0.5387], ["O", 0.0503, 0.7443, 0.1504], ["O", 0.7173, 0.794, 0.0543], ["O", 0.6267, 0.8693, 0.6428], ["Zr", 0.7038, 0.0726, 0.2276], ["N", 0.2653, 0.9383, 0.4953], ["Zr", 0.6362, 0.4813, 0.5588], ["Zr", 0.6814, 0.8955, 0.4677], ["Zr", 0.8144, 0.8941, 0.9402], ["O", 0.7018, 0.0624, 0.5262], ["O", 0.9687, 0.3504, 0.4], ["Zr", 0.929, 0.6838, 0.5626], ["Zr", 0.1263, 0.4545, 0.4187], ["O", 0.5385, 0.5438, 0.4038], ["O", 0.9221, 0.3133, 0.6526], ["O", 0.4375, 0.2418, 0.3648], ["O", 0.3465, 0.6212, 0.1854], ["O", 0.4886, 0.0633, 0.6301], ["O", 0.248, 0.4672, 0.0245], ["O", 0.5849, 0.6235, 0.163], ["Al", 0.3068, 0.9444, 0.1038], ["Al", 0.995, 0.5857, 0.1427], ["O", 0.642, 0.3357, 0.9613], ["N", 0.2776, 0.1329, 0.846], ["Zr", 0.532, 0.1917, 0.5197], ["N", 0.556, 0.14, 0.8651], ["Al", 0.15, 0.0426, 0.9094], ["O", 0.9041, 0.9637, 0.0881], ["Al", 0.4394, 0.2584, 0.2067], ["Al", 0.0793, 0.7734, 0.8084], ["Zr", 0.422, 0.9036, 0.3306], ["Al", 0.7307, 0.6509, 0.1138], ["N", 0.7955, 0.1929, 0.0796], ["O", 0.188, 0.6595, 0.8431], ["O", 0.1857, 0.0328, 0.0611], ["O", 0.4858, 0.8409, 0.171], ["Al", 0.1967, 0.0115, 0.367], ["O", 0.0475, 0.9831, 0.312], ["O", 0.696, 0.4314, 0.2212], ["Zr", 0.5917, 0.7512, 0.7756], ["Zr", 0.0433, 0.2373, 0.778], ["O", 0.3995, 0.3606, 0.7956]]}, "structure_after_r2scan": {"lattice_angstrom": [[11.229, -0.136, 0.117], [-0.136, 11.424, 0.018], [0.117, 0.018, 11.102]], "sites_fractional": [["Al", 0.5658, 0.8841, 0.0209], ["O", 0.9403, 0.777, 0.8962], ["O", 0.8949, 0.355, 0.876], ["O", 0.5495, 0.6315, 0.627], ["O", 0.9261, 0.5709, 0.7381], ["O", 0.6633, 0.0077, 0.0599], ["Al", 0.8639, 0.4272, 0.7409], ["Al", 0.6402, 0.1715, 0.0116], ["O", 0.8114, 0.1726, 0.3325], ["Zr", 0.9997, 0.1709, 0.3397], ["N", 0.0134, 0.1284, 0.9088], ["O", 0.7152, 0.3499, 0.4532], ["Zr", 0.1836, 0.762, 0.4917], ["Zr", 0.9471, 0.8462, 0.2575], ["O", 0.4209, 0.9634, 0.9987], ["O", 0.3387, 0.1986, 0.5682], ["O", 0.9469, 0.0998, 0.5124], ["Zr", 0.2957, 0.0323, 0.6529], ["O", 0.8372, 0.9897, 0.7643], ["O", 0.1064, 0.0731, 0.6825], ["Zr", 0.3213, 0.7937, 0.8869], ["Al", 0.2864, 0.4754, 0.1775], ["N", 0.6841, 0.2137, 0.6683], ["O", 0.32, 0.664, 0.5216], ["Al", 0.5552, 0.4972, 0.2511], ["Al", 0.9427, 0.125, 0.056], ["O", 0.1311, 0.5606, 0.2274], ["N", 0.052, 0.8049, 0.6507], ["O", 0.0457, 0.1836, 0.1618], ["O", 0.3115, 0.239, 0.1125], ["O", 0.5654, 0.0145, 0.3543], ["O", 0.0082, 0.5682, 0.9796], ["O", 0.7501, 0.7002, 0.7989], ["O", 0.0741, 0.5978, 0.5156], ["Zr", 0.8119, 0.2199, 0.534], ["Zr", 0.2822, 0.3013, 0.9275], ["O", 0.1565, 0.8952, 0.867], ["O", 0.2535, 0.394, 0.3103], ["O", 0.2681, 0.7976, 0.0701], ["Al", 0.2037, 0.1408, 0.18], ["Al", 0.4615, 0.6945, 0.1059], ["O", 0.7787, 0.5611, 0.994], ["Zr", 0.8286, 0.4553, 0.3294], ["O", 0.5646, 0.182, 0.1568], ["N", 0.4871, 0.7335, 0.9441], ["N", 0.1798, 0.1741, 0.3597], ["Zr", 0.5858, 0.3114, 0.7888], ["Al", 0.3482, 0.3448, 0.6464], ["O", 0.2485, 0.7856, 0.3187], ["O", 0.837, 0.842, 0.5453], ["Al", 0.4189, 0.0511, 0.8691], ["Al", 0.1421, 0.5188, 0.9116], ["Zr", 0.8081, 0.3737, 0.036], ["Zr", 0.6483, 0.036, 0.7233], ["O", 0.6416, 0.9066, 0.8699], ["Al", 0.4703, 0.6587, 0.4916], ["N", 0.3111, 0.0177, 0.248], ["O", 0.5296, 0.7897, 0.429], ["Zr", 0.9612, 0.9646, 0.6342], ["Al", 0.2887, 0.2768, 0.4242], ["Al", 0.8724, 0.6316, 0.8813], ["O", 0.445, 0.4156, 0.1788], ["Al", 0.204, 0.7056, 0.1912], ["O", 0.7102, 0.4477, 0.7237], ["O", 0.9245, 0.4385, 0.1712], ["O", 0.7771, 0.9124, 0.3027], ["O", 0.0051, 0.7682, 0.4063], ["N", 0.3841, 0.9154, 0.7684], ["O", 0.8042, 0.5662, 0.4803], ["N", 0.5097, 0.3568, 0.6021], ["N", 0.1487, 0.3725, 0.8327], ["O", 0.8511, 0.6437, 0.2194], ["N", 0.2299, 0.3851, 0.5455], ["O", 0.0502, 0.7453, 0.1524], ["O", 0.7219, 0.793, 0.0514], ["O", 0.6213, 0.8712, 0.6422], ["Zr", 0.7053, 0.0714, 0.2283], ["N", 0.2663, 0.9366, 0.496], ["Zr", 0.6357, 0.4827, 0.5595], ["Zr", 0.6796, 0.8957, 0.4669], ["Zr", 0.8178, 0.9036, 0.9448], ["O", 0.7041, 0.0606, 0.5253], ["O", 0.969, 0.3494, 0.4004], ["Zr", 0.9242, 0.6853, 0.5666], ["Zr", 0.1266, 0.4552, 0.4283], ["O", 0.5359, 0.5424, 0.4042], ["O", 0.9236, 0.3163, 0.6483], ["O", 0.4373, 0.248, 0.3627], ["O", 0.3444, 0.6211, 0.1808], ["O", 0.4884, 0.0673, 0.6296], ["O", 0.2437, 0.4644, 0.0232], ["O", 0.5866, 0.623, 0.164], ["Al", 0.3022, 0.9445, 0.1039], ["Al", 0.9937, 0.5873, 0.1422], ["O", 0.6435, 0.3326, 0.9635], ["N", 0.2801, 0.1333, 0.8441], ["Zr", 0.5327, 0.1947, 0.5162], ["N", 0.5596, 0.1376, 0.8669], ["Al", 0.1489, 0.0436, 0.9066], ["O", 0.906, 0.9716, 0.0911], ["Al", 0.4425, 0.2619, 0.2028], ["Al", 0.0775, 0.7744, 0.8119], ["Zr", 0.4186, 0.9022, 0.332], ["Al", 0.7329, 0.6521, 0.1128], ["N", 0.7972, 0.1949, 0.0776], ["O", 0.1872, 0.6626, 0.8431], ["O", 0.1863, 0.0339, 0.0601], ["O", 0.4882, 0.8382, 0.1706], ["Al", 0.1969, 0.0142, 0.3726], ["O", 0.0494, 0.9842, 0.315], ["O", 0.6934, 0.4294, 0.2217], ["Zr", 0.5936, 0.7486, 0.7735], ["Zr", 0.0415, 0.241, 0.7739], ["O", 0.4008, 0.3566, 0.8017]]}, "run_times": ["r²SCAN and HSE06 on the channel in our DFT code, 2 runs (3 to 12 atoms): 17 to 235 s each on 16 vCPUs (AMD EPYC, Intel Xeon).", "melt, quench and vibrations of the glass with PET-MAD, 6 runs (114 atoms): 2,313 to 2,635 s each on 4 vCPUs (AMD EPYC).", "r²SCAN relaxation of the glass in our DFT code, 6 runs (114 atoms): 119 to 658 s each on 16 vCPUs (AMD EPYC).", "levels of the glass in our DFT code, once with HSE06 and twice with dielectric-dependent PBE0, 6 runs (114 atoms): 182 to 425 s each on 16 vCPUs (AMD EPYC, Intel Xeon).", "melt and quench of the film with PET-MAD, 16 runs (167 atoms): 1,622 to 3,018 s each on 4 vCPUs (AMD EPYC, Intel Xeon).", "relaxation of the sheet on the film with PET-MAD and D3, 16 runs (203 atoms): 505 to 821 s each on 4 vCPUs (AMD EPYC).", "r²SCAN+rVV10 relaxation of the stack in our DFT code, 16 runs (203 atoms): 122 to 221 s each on 16 vCPUs (AMD EPYC, Intel Xeon)."]}